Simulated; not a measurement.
{"formula": "MgMn6Nb4O18", "space_group": "P3", "property": "magnetic ground state among collinear orders", "method": {"name": "r²SCAN+U (U = 1.7 eV on Mn)", "program": "dft", "known_error": "On oxides and halides with a U in our tests, it told rightly whether a magnet has a net moment or is an antiferromagnet in 158 of 184, missed measured ordered moments by 0.3 μB on average, and gave an order to 10 of 11 that really have none. Its competing phases and elements may have used any of our builds. Put on one zero, their energies agreed within 0.13 meV per atom in nine of ten, but about one magnetic run in fifty ended in another state."}, "notes": ["The moments are spins alone, and a site's is that within a sphere whose radius is about 0.4 of its atom's shortest bond.", "A label such as Mn1 counts that element's sites, in the structure's order.", "In our tests on oxides of divalent Mn or Ni, the gap in r²SCAN with a U was mostly too narrow, by up to 1.8 eV."], "caution": "Some of these results are doubtful; see the notes after them.", "structure": {"cell": {"a": 5.217, "c": 14.501}, "sites": [["Mg", "1a", 0, 0, 0.0111], ["Mn", "1a", 0, 0, 0.2149], ["Mn", "1a", 0, 0, 0.6998], ["Mn", "1b", "1/3", "2/3", 0.1955], ["Mn", "1b", "1/3", "2/3", 0.5133], ["Mn", "1b", "1/3", "2/3", 0.7094], ["Mn", "1b", "1/3", "2/3", 0.9198], ["Nb", "1c", "2/3", "1/3", 0.0577], ["Nb", "1c", "2/3", "1/3", 0.3393], ["Nb", "1c", "2/3", "1/3", 0.5519], ["Nb", "1c", "2/3", "1/3", 0.8446], ["O", "3d", -0.0127, 0.3093, 0.1083], ["O", "3d", 0.0237, 0.6583, 0.6069], ["O", "3d", 0.3458, 0.0109, 0.7835], ["O", "3d", 0.3596, 0.3429, 0.2792], ["O", "3d", 0.3727, 0.3115, 0.9497], ["O", "3d", 0.4223, 0.0165, 0.4555]], "relaxed_in": "r²SCAN+U (U = 1.7 eV on Mn)", "starting_structure": "a calculated one from the Materials Project"}, "values": {"magnetic_order": "ferrimagnetic", "kind_of_order_is_decided_in_this_method": false, "net_moment_μB_per_formula_unit": 2.0, "magnetisation_T": 0.068, "site_moments_μB": {"Mn1": -4.07, "Mn2": -4.2, "Mn3": 4.19, "Mn4": -2.66, "Mn5": 4.06, "Mn6": 4.02, "O5": 0.03}, "list_of_orders": [{"order": "the ground state's order (spins opposed in all of the Mn4–Mn5 pairs at 2.86 Å, all of the Mn2–Mn5 pairs at 3.02 Å, none of the Mn5–Mn6 pairs at 3.05 Å, none of the Mn2–Mn4 pairs at 4.05 Å, all of the Mn2–Mn6 pairs at 4.39 Å and all of the Mn3–Mn4 pairs at 4.61 Å)", "energy_meV_per_magnetic_atom": -33}, {"order": "spins opposed in all of the Mn4–Mn5 pairs at 2.86 Å, all of the Mn2–Mn5 pairs at 3.02 Å, all of the Mn5–Mn6 pairs at 3.05 Å, none of the Mn2–Mn4 pairs at 4.05 Å, none of the Mn2–Mn6 pairs at 4.39 Å and all of the Mn3–Mn4 pairs at 4.61 Å", "energy_meV_per_magnetic_atom": -33}, {"order": "spins opposed in all of the Mn4–Mn5 pairs at 2.86 Å, all of the Mn2–Mn5 pairs at 3.02 Å, all of the Mn5–Mn6 pairs at 3.05 Å, none of the Mn2–Mn4 pairs at 4.05 Å, none of the Mn2–Mn6 pairs at 4.39 Å and none of the Mn3–Mn4 pairs at 4.61 Å", "energy_meV_per_magnetic_atom": -32}, {"order": "parallel spins", "energy_meV_per_magnetic_atom": 0}]}, "ground_state": {"method": "r²SCAN+U", "program": "dft", "energy_above_hull_meV_per_atom": 86}, "notes_on_the_results": {"notes": ["By their coarse meshes of k-points, the list's energies can be several meV off.", "The crystal's relaxation moved far from the starting structure.", "The magnetic order is undecided, since the lowest states are too close to rank with confidence. One of them has opposed spins and no net moment, and the values are for another. Spins are opposed in all of the Mn4–Mn5 pairs at 2.84 Å and in all of the Mn2–Mn5 pairs at 3.02 Å.", "This is the lowest state found from 62 collinear starts. The list's distances and energies, per Mn, are from rougher runs with fewer k-points, on one structure close to the final one. With the two compared states relaxed and with the full k-points, this state lies 37 meV per Mn below parallel spins. The list leaves out further states, from −31 up."]}}